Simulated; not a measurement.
{"series": "decomposition of an adsorbed fragment, as the face changes (reaction: Ge₂H₅* → GeH₂* + GeH₃*; crystal: Si; cover of the other sites: none; other atom's group: H)", "what_changes": "the face", "about": "These values are gathered from the members' own records, and the series may have further members that aren't given here. A pair of members is compared in the methods that have both. The methods disagree on it if two put it in opposite orders, each by more than any stated margin, and it's otherwise too close to tell if one is within that margin. Signs are counted likewise. A percentage is null where the mean size is within the margin. Agreement between methods doesn't show that they're right.", "quantities": [{"quantity": "the reaction energy, in eV", "methods_and_checks": ["Plane-wave PAW DFT on slabs in the DFT code, with no zero-point terms. A learned potential proposed the structures, r²SCAN+rVV10 converged them, and any other method is a single point on those. This sort of step missed our check against measurements. Against a barrier that we estimated from the measured lifetime of SiH₃ on Si(001) and an assumed prefactor, with zero-point terms added and the lowest of our mechanisms, r²SCAN+rVV10 was 0.34 eV too low (36% of its size). On the same structures the error was 0.34 eV (37%) in HSE06-D3(BJ), 0.53 eV (56%) in rev-vdW-DF2, 0.40 eV (43%) in RPBE. RPBE has no dispersion term, so can put a state that dispersion binds, as it does a large adsorbed molecule, far too high. The methods' agreement is therefore also counted without it."], "members": [{"member": "(001)-2×1 with rebonded SB steps, at two neighbouring rebonded atoms at a step's foot (Si–Ge₂H₅ and Si–H)", "note": "Its own record lists a doubt. In one of its states a bare dimer is flat, and the methods disagree on what that costs. The program warned of one of its states in rev-vdW-DF2 and RPBE.", "r²SCAN+rVV10": -0.87, "HSE06-D3(BJ)": -0.78, "rev-vdW-DF2": -0.61, "RPBE": -0.56}, {"member": "(001)-2×1, at the two atoms of one dimer (Si–Ge₂H₅ and Si–H)", "note": "Its own record lists a doubt.", "r²SCAN+rVV10": -0.78, "HSE06-D3(BJ)": -0.74, "rev-vdW-DF2": -0.69, "RPBE": -0.77}], "agreement": {"margin": 0.03, "all methods but RPBE": {"on_each_member's_sign": {"agree": 2, "disagree": 0}, "on_each_pair's_order": {"agree": 0, "disagree": 1}}, "all methods": {"on_each_member's_sign": {"agree": 2, "disagree": 0}, "on_each_pair's_order": {"agree": 0, "disagree": 1}}, "HSE06-D3(BJ) against r²SCAN+rVV10": {"on_each_member's_sign": {"agree": 2, "disagree": 0}, "on_each_pair's_order": {"agree": 1, "disagree": 0}, "mean_difference": 0.065, "mean_absolute_difference_as_percent_of_the_mean_size": 7.9, "mean_absolute_difference_in_changes_between_members_as_percent_of_their_mean_size": 55.6}, "rev-vdW-DF2 against r²SCAN+rVV10": {"on_each_member's_sign": {"agree": 2, "disagree": 0}, "on_each_pair's_order": {"agree": 0, "disagree": 1}, "mean_difference": 0.175, "mean_absolute_difference_as_percent_of_the_mean_size": 21.2, "mean_absolute_difference_in_changes_between_members_as_percent_of_their_mean_size": 188.9}, "RPBE against r²SCAN+rVV10": {"on_each_member's_sign": {"agree": 2, "disagree": 0}, "on_each_pair's_order": {"agree": 0, "disagree": 1}, "mean_difference": 0.16, "mean_absolute_difference_as_percent_of_the_mean_size": 19.4, "mean_absolute_difference_in_changes_between_members_as_percent_of_their_mean_size": 333.3}}}]}